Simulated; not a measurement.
{"formula": "Y2MgAl3", "space_group": "P6_3/mmc", "property": "optical response and colour of a metal", "method": {"name": "r²SCAN", "program": "dft", "known_error": "In our tests on 21 metals, its reflectance near 633 nm missed the measured one by 4 percentage points in the median, but by 19 to 28 in copper, TiN and AuAl₂, and in an earlier test by 38 in VN."}, "notes": ["The spectrum is that of independent particles, without local fields or spin–orbit coupling. The free electrons' damping isn't calculated, but taken as 0.1 eV. The transitions between bands are smeared by 0.1 eV, and their lifetimes, which would smooth peaks and dips, are left out.", "A reflectance is a flat surface's at normal incidence, and the colour is that of its mirror reflection in daylight. They and ε are means over polarisations. The film is free-standing and has that mean ε, and the sunlight is AM1.5G. The sphere is far smaller than the wavelength, and a value for a range is a mean over photon energy.", "The lowest plasmon is taken as the first energy at which ε₁ rises through zero with an ε₂ under 2, or under 5 if that zero is sharp. The strongest peak of energy loss can lie far higher. Over 8 eV ε₁ often grazes zero, so the plasmon can be many eV wide, and another zero could have counted. Its energy hasn't been tested against measurement."], "values": {"unscreened_plasma_energy_of_free_electrons_eV": 3.61, "least_unscreened_plasma_energy_over_polarisations_eV": 3.47, "polarisation_of_plasmon_and_onset": "none, as they are those of the mean ε", "lowest_plasmon_eV": 13.68, "interband_onset_eV": null, "reflectance_percent": {"450 nm": 55, "550 nm": 57, "633 nm": 57, "650 nm": 57}, "permittivity_at_633_nm": {"ε1": -0.35, "ε2": 24}, "interband_ε2": {"0.5 eV": 48, "0.75 eV": 42, "1 eV": 28, "1.25 eV": 22, "1.5 eV": 24, "2 eV": 24, "3 eV": 16, "5 eV": 6.1}, "plasmonic_quality_−ε1/ε2_at_633_nm": 0.01, "colour_CIELAB": {"L*": 80, "a*": 0, "b*": 1, "C*": 1}, "sunlight_absorbed_by_an_opaque_piece_percent": 42, "daylight_through_a_10_nm_film_percent": 20, "width_of_hyperbolic_range_eV": 0.0, "absorption_of_a_small_sphere_in_water_um2_per_um3": {"400 to 700 nm": 13, "700 to 1350 nm": 5.3}, "mean_interband_ε2_from_800_to_2500_nm": 32}, "structure": {"cell": {"a": 5.693, "c": 9.117}, "sites": [["Y", "4f", "1/3", "2/3", 0.0703], ["Mg", "2a", 0, 0, 0], ["Al", "6h", 0.8268, 0.6536, 0.25]], "relaxed_in": "r²SCAN", "starting_structure": "a calculated one from the Alexandria database"}, "ground_state": {"method": "r²SCAN", "program": "dft", "energy_above_hull_meV_per_atom": 25, "magnetic_order": "none"}, "notes_on_the_results": {"notes": ["The free electrons' plasma energy is 3.61 eV (3.7 across c and 3.5 along c). The mean ε₁ first rises through zero at 1.25 eV, but with an ε₂ of 22 that is too damped to count as a plasmon. The lowest zero that is sharp, or has little loss, is the plasmon at 13.68 eV.", "Up to 8 eV, the mean ε₂ of the transitions between bands has a local peak of 27 at 1.8 eV. It is already over 1 at 0.3 eV, the lowest energy that is looked at, so no onset is given. A clear window, in which it stays under 1 just above the plasmon, is looked for only where the plasmon lies under 5 eV.", "The absorption of a small sphere of it in water has no strong, clear peak between 0.5 and 5 eV, but rises to 77 μm² per μm³ by 5 eV. The sphere's plasmon needs ε₁ near −3.5 and a small ε₂.", "From 2.99 eV to 3.24 eV, ε₁ is negative for one polarisation and positive for another, and that is the widest of several such stretches. But to count as hyperbolic it has to be larger in size than ε₂ in both, and no such range is 0.05 eV wide. Within that stretch it comes nearest at 3.12 eV, where ε is −5.8 + 16i across c and 1.1 + 15i along c."]}, "run_times": {"this_property": ["r²SCAN single point with independent-particle optics (12 atoms, 320 k-points, 137 bands, k·p interpolation between the k-points): 66 s on 4 vCPUs (AMD EPYC)."]}}